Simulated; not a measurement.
{"material": "amorphous HfO₂", "defect": "F in place of O", "method": "These results are calculated by density functional theory, in the hybrid HSE06 unless a key names another functional. The film is modelled by 6 periodic cells, with no surface, which were chosen from 12 for a low energy and a wide gap. First the learned potential PET-MAD-S 1.6 quenched them from the melt at about 70 K/ps, with springs to keep hot anions from pairing. r²SCAN then aged each by keeping whichever of over 100 local disturbances lowered it, and r²SCAN+rVV10 relaxed it to zero stress. Plain r²SCAN then relaxed its atoms once more. Each site is a random O atom of a cell. The film only relaxes about the defect, and isn't melted or annealed with it, so an impurity that was there during growth may be bonded otherwise. Our plane-wave PAW DFT code relaxed each charge at fixed volume and spin, first in r²SCAN (500 eV) from distorted starts and from the neighbouring charges' structures, and then in HSE06 (450 eV) from the best of those, at Γ. Spin–orbit coupling and zero-point motion are left out. Charged cells have Kumagai and Oba's correction, and vertical levels that of Gake et al., both in our own code, with the film's dielectric constants from perturbation theory in r²SCAN, at Γ in one to three of its cells.", "known_error": "In our tests, mostly on vacancies, H and main-group guests in oxides and nitrides, a site's thermodynamic level in HSE06 moved by 0.05 eV in VASP at the same structures (root mean square), by 0.2 in a cell four times as large, and by 0.2 with 60% more starts, which moved a mean of six sites by 0.1. Most hardly moved, and a few by 1 eV or more. Those starts moved HSE06's vertical levels by 0.4 eV, and formation energies in both HSE06 and r²SCAN by 0.2, apart from two sites in Si₃N₄. Where we compared them, HSE06's gaps of such cells lay from about 1.5 eV under measured ones (SiO₂ and AlN) to about 1 over (Nb₂O₅), so whether a level near an edge is in a real film's gap isn't settled.", "check_against_measurements": "In HSE06, eleven vertical levels in amorphous oxides were 0.9 eV from measured absorption, photoemission and detrapping energies (root mean square), which misses our bar of 0.6, though an absorption also has the attraction that these leave out. The error in a change was 1.2 eV, against 2.1 for predicting none. HSE06's thermodynamic levels in two silicate glasses failed against redox potentials in melts: under 80% of pairs were in order, and changes were worse than predicting none. A melt compensates each charge and these cells don't, and the errors follow the defect's charge, by about 1 eV for each unit.", "definitions": "A level is the Fermi level at which two relaxed charges are equal in energy, whatever barrier lies between them. A vertical level keeps the atoms of its first charge, and has no attraction between electron and hole. Each method's edges are its own highest filled and lowest empty levels of the same cell with nothing added. They can be tail states, and they and the film's own traps can lie on the miscoordinated atoms that a fast quench leaves. U is the level at which a charge gains an electron less that at which it loses one. It is given only at sites where every carrier is on or beside the defect, so its mean needn't be the difference of the mean levels. A carrier counts as spread if under about half of it lies in a sphere of 15 atoms' volume. So small a cell can't hold a shallow, hydrogen-like state. A state with no unpaired electron is spin-restricted. Each method has its own state of each charge, which is the lowest that it found, except that one with a spread carrier has to be 0.7 eV lower to count, and one with a carrier trapped elsewhere 0.5 eV. Charges that weren't tried can be lower, as the film itself can trap further carriers. A bond is any contact within 0.45 Å of the covalent radii's sum that no third atom bridges at over 80°. Formation energies have the Fermi level at the method's own valence edge, and exchange atoms with F₂ molecules and O₂ molecules. They leave out what the glass itself gained, where undoing the defect shows a gain. An atom's spin or share is that in its Voronoi cell.", "charges_tried": ["+1", "0", "−1"], "site": "5 of 6", "place_angstrom": [3.94, 3.25, 9.78], "bonds_of_the_O_that_was_there_in_r2scan": "Hf at 2.10, Hf at 2.11, Hf at 2.11 Å", "the_host_cells_atoms_by_number_of_bonds_in_r2scan": {"Hf": {"5": 1, "6": 17, "7": 16, "8": 1, "9": 1}, "O": {"2": 2, "3": 48, "4": 22}}, "structure_before_relaxing_made_from_the_r2scan_host": {"lattice_angstrom": [[11.121, 0.202, -0.323], [0.203, 11.042, -0.149], [-0.323, -0.149, 10.817]], "positions_angstrom": {"Hf1": [4.98, 5.27, 3.17], "Hf2": [10.66, 5.91, 9.07], "Hf3": [10.78, 9.32, 4.62], "Hf4": [8.72, 0.39, 9.89], "Hf5": [2.32, 7.56, 9.04], "Hf6": [1.1, 0.61, 3.82], "Hf7": [5.89, 2.84, 9.09], "Hf8": [9.4, 3.11, 7.99], "Hf9": [2.0, 3.44, 8.98], "Hf10": [10.93, 4.09, 4.29], "Hf11": [3.6, 10.79, 1.56], "Hf12": [7.27, 9.58, 3.83], "Hf13": [7.41, 6.51, 8.43], "Hf14": [3.95, 2.83, 0.96], "Hf15": [3.06, 3.45, 5.33], "Hf16": [5.07, 8.08, 0.46], "Hf17": [4.77, 7.04, 6.09], "Hf18": [9.9, 5.91, 1.85], "Hf19": [1.32, 6.04, 6.31], "Hf20": [1.15, 1.34, 0.29], "Hf21": [9.69, 2.65, 1.61], "Hf22": [2.74, 8.35, 3.7], "Hf23": [10.43, 8.99, 8.41], "Hf24": [6.66, 0.23, 1.15], "Hf25": [2.11, 5.66, 0.87], "Hf26": [8.87, 1.4, 5.24], "Hf27": [3.83, 10.67, 5.91], "Hf28": [0.79, 0.04, 7.75], "Hf29": [7.2, 9.42, 6.94], "Hf30": [5.41, 1.33, 4.02], "Hf31": [8.52, 8.48, 0.38], "Hf32": [6.93, 5.32, 0.62], "Hf33": [4.43, 10.72, 9.2], "Hf34": [6.43, 3.91, 5.71], "Hf35": [0.59, 8.79, 1.26], "Hf36": [8.18, 6.65, 5.09], "O37": [8.67, 4.35, 1.07], "O38": [10.14, 7.97, 1.64], "O39": [5.57, 1.1, 10.1], "O40": [9.6, 5.77, 3.84], "O41": [1.12, 7.64, 5.08], "O42": [0.56, 7.69, 10.29], "O43": [5.56, 6.47, 1.66], "O44": [5.19, 10.17, 0.38], "O45": [9.01, 8.42, 4.2], "O46": [1.25, 2.38, 4.8], "O47": [5.96, 7.8, 7.59], "O48": [0.91, 9.47, 3.23], "O49": [6.46, 4.76, 9.46], "O50": [1.7, 5.43, 9.55], "O51": [2.92, 0.15, 7.9], "O52": [0.31, 6.98, 7.92], "O53": [10.58, -0.02, 9.11], "O54": [3.12, 10.57, 3.61], "O55": [3.07, 6.75, 7.3], "O56": [9.07, 7.45, 9.44], "O57": [3.5, 6.95, 0.02], "O58": [9.49, 2.67, 3.74], "O59": [3.82, 1.52, 5.39], "O60": [0.0, 3.83, 8.78], "O61": [4.81, 3.33, 3.99], "O62": [5.56, 10.47, 4.6], "O63": [1.73, 7.18, 2.15], "O64": [0.06, 5.55, 0.54], "O65": [4.97, 1.23, 2.02], "O66": [7.13, 9.21, 1.81], "O67": [4.55, 5.03, 5.66], "O68": [10.21, 1.58, 6.78], "O69": [8.44, 3.38, 6.28], "O70": [6.57, 8.01, 5.03], "O71": [6.51, 7.24, 10.26], "O72": [10.36, 2.31, -0.39], "O73": [5.53, 10.49, 7.42], "O74": [10.8, 5.14, 6.0], "O75": [7.87, 2.03, 8.84], "O76": [2.0, 3.34, 0.27], "O77": [7.16, 0.42, 3.14], "O78": [8.53, 7.67, 6.91], "O79": [7.39, 10.06, 10.35], "O80": [1.75, 4.89, 4.66], "O81": [3.7, 8.69, 5.56], "O82": [8.36, -1.0, 8.35], "O83": [6.99, 5.67, 6.59], "O84": [2.42, 1.56, 2.18], "O85": [3.38, 4.58, 2.01], "O86": [4.05, 6.82, 4.01], "O87": [1.18, 1.61, 9.02], "O88": [6.84, 5.29, 4.09], "O89": [5.77, 3.83, 1.31], "O90": [3.92, 8.78, 2.04], "O91": [2.39, 3.99, 7.09], "O92": [8.87, 5.04, 8.53], "O93": [8.27, 1.39, 0.86], "O94": [10.12, 9.84, -0.04], "O95": [8.08, 10.58, 5.48], "O96": [11.11, 1.24, 1.8], "O97": [1.44, 9.28, 8.47], "O98": [1.82, 10.35, 0.72], "O99": [5.49, 3.0, 7.24], "O100": [10.67, 9.74, 6.53], "O101": [1.69, 10.79, 5.66], "O102": [6.91, 2.06, 5.01], "O103": [10.45, 11.26, 4.11], "O104": [3.31, 0.96, -0.1], "O105": [8.13, 6.72, 1.45], "O106": [3.96, 8.71, 9.39], "O107": [11.02, 4.19, 2.27], "F108": [3.94, 3.25, 9.78]}}, "gap_in_hse06_ev": 5.72, "gap_in_r2scan_ev": 4.56, "levels": [{"charges": "+1/0", "above_valence_edge_in_hse06_ev": 5.31, "below_conduction_edge_in_hse06_ev": 0.41, "above_valence_edge_in_r2scan_ev": 4.46, "notes_on_hse06": ["Here the spin changes on the atoms beside the F, and hardly on the F itself."]}, {"charges": "0/−1", "above_valence_edge_in_hse06_ev": 4.54, "below_conduction_edge_in_hse06_ev": 1.17, "above_valence_edge_in_r2scan_ev": 3.75, "notes_on_hse06": ["Here the spin changes on the atoms beside the F, and hardly on the F itself."]}, {"charges": "+1/−1", "above_valence_edge_in_hse06_ev": 4.93, "below_conduction_edge_in_hse06_ev": 0.79, "above_valence_edge_in_r2scan_ev": 4.11}], "u_by_charge_in_hse06_ev": {"0": -0.77}, "states_in_hse06": [{"charge": "+1", "unpaired_electrons": 0, "lowest_of_the_charges_tried_at_fermi_levels": "below 4.93 eV", "formation_energy_in_hse06_ev": -3.72, "formation_energy_in_r2scan_ev": -2.9, "correction_included_in_hse06_ev": 0.08, "bonds_of_the_added_F": "Hf at 2.20, Hf at 2.25, Hf at 2.40 Å", "unpaired_electrons_tried_in_either_method": [0], "starts": {"HSE06": 1, "r²SCAN": 12}, "largest_force_ev_per_angstrom": 0.022, "relaxed_positions_of_atoms_that_moved_over_0.15_angstrom": {"Hf2": [10.58, 5.97, 9.19], "Hf3": [10.7, 9.1, 4.43], "Hf7": [6.2, 2.87, 9.22], "Hf8": [9.39, 3.51, 7.47], "Hf9": [1.77, 3.4, 8.94], "Hf10": [10.84, 3.94, 4.33], "Hf13": [7.3, 6.62, 8.48], "Hf23": [10.31, 8.92, 8.14], "Hf26": [8.81, 1.15, 4.93], "Hf30": [5.56, 1.37, 4.09], "Hf34": [6.29, 3.99, 5.77], "Hf36": [8.13, 6.47, 5.2], "O40": [9.71, 5.75, 3.98], "O45": [8.89, 8.24, 4.18], "O47": [5.87, 7.97, 7.71], "O49": [6.53, 4.89, 9.46], "O52": [0.17, 6.86, 7.86], "O53": [10.52, -0.17, 8.91], "O58": [9.41, 2.59, 3.62], "O60": [-0.19, 3.79, 8.99], "O67": [4.4, 5.0, 5.56], "O68": [9.95, 1.86, 6.39], "O69": [8.33, 4.34, 5.95], "O72": [10.46, 2.1, -0.32], "O74": [10.89, 4.72, 6.19], "O75": [8.08, 2.26, 8.71], "O77": [7.29, 0.45, 3.22], "O83": [6.52, 5.85, 6.68], "O88": [6.75, 5.42, 4.09], "O89": [5.87, 3.65, 0.72], "O92": [8.84, 5.26, 8.42], "O94": [10.14, 10.0, 0.15], "O95": [8.07, 10.44, 5.41], "O96": [11.23, 1.32, 1.87], "O97": [1.39, 9.14, 8.29], "O99": [5.62, 3.14, 7.42], "O100": [10.65, 9.68, 6.31], "O102": [6.99, 2.12, 5.24], "O103": [10.47, 11.07, 3.96], "F108": [3.86, 3.22, 9.61]}}, {"charge": "0", "unpaired_electrons": 1, "carriers": "on or beside the defect", "formation_energy_in_hse06_ev": 1.59, "formation_energy_in_r2scan_ev": 1.56, "bonds_of_the_added_F": "Hf at 2.23, Hf at 2.27, Hf at 2.37 Å", "atoms_with_most_spin": [{"atom": "Hf7", "spin": 0.29, "from_the_added_atom_angstrom": 2.3, "bonds": "O at 1.91, O at 2.02, O at 2.09, O at 2.10, F at 2.27 Å"}, {"atom": "Hf33", "spin": 0.19, "from_the_added_atom_angstrom": 3.7, "bonds": "O at 2.04, O at 2.11, O at 2.12, O at 2.16, O at 2.17, O at 2.18 Å"}], "other_minima": [{"uncorrected_energy_over_this_in_hse06_ev": -0.4, "unpaired_electrons": 1, "carriers": "some trapped elsewhere in the film"}], "unpaired_electrons_tried_in_either_method": [1], "starts": {"HSE06": 2, "r²SCAN": 13}, "largest_force_ev_per_angstrom": 0.014, "relaxed_positions_of_atoms_that_moved_over_0.15_angstrom": {"Hf14": [3.83, 2.87, 1.36], "Hf33": [4.44, 10.87, 9.21], "Hf34": [6.57, 3.95, 5.8], "O39": [5.65, 1.12, 10.25], "O61": [4.37, 3.2, 3.6], "O67": [4.62, 4.92, 5.48], "O85": [3.3, 4.76, 1.99], "O89": [5.72, 3.88, 1.46], "O102": [6.91, 2.26, 4.79], "F108": [4.0, 3.48, 9.99]}}, {"charge": "−1", "unpaired_electrons": 0, "carriers": "on or beside the defect", "lowest_of_the_charges_tried_at_fermi_levels": "above 4.93 eV", "formation_energy_in_hse06_ev": 6.13, "formation_energy_in_r2scan_ev": 5.31, "correction_included_in_hse06_ev": 0.08, "bonds_of_the_added_F": "Hf at 2.18, Hf at 2.21, Hf at 2.46 Å", "other_minima": [{"uncorrected_energy_over_this_in_hse06_ev": -0.42, "unpaired_electrons": 0, "carriers": "some trapped elsewhere in the film"}, {"uncorrected_energy_over_this_in_hse06_ev": 0.52, "unpaired_electrons": 2, "carriers": "some trapped elsewhere in the film"}], "unpaired_electrons_tried_in_either_method": [0, 2], "starts": {"HSE06": 3, "r²SCAN": 24}, "largest_force_ev_per_angstrom": 0.026, "relaxed_positions_of_atoms_that_moved_over_0.15_angstrom": {"Hf14": [3.98, 2.89, 1.1], "O51": [2.81, -0.12, 7.88], "O83": [7.18, 5.65, 6.57], "O89": [5.79, 3.87, 1.56], "O99": [5.6, 3.15, 7.18], "F108": [3.83, 2.06, 8.5]}}]}